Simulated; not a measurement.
{"material": "HfO2 with Y on 6.25% of the cation sites and Nb on 6.25% of the cation sites, stress-free", "series": ["Fluorite oxides with 2 Y on cation sites and 2 Nb on cation sites, in a cell of 32 formula units, stress-free: the host changes", "HfO2 with 2 X on cation sites and 2 Nb on cation sites, in a cell of 32 formula units, stress-free: the element X changes", "HfO2 with n Y on cation sites and n Nb on cation sites, in a cell of 32 formula units, stress-free: the number n changes", "HfO2 with 2 Y on cation sites and 2 X on cation sites, in a cell of 32 formula units, stress-free: the element X changes"], "method": "Plane-wave PAW DFT in our DFT code, with static nuclei, in a neutral periodic cell of 32 formula units, Hf28Y2Nb2O64. Structures were searched with the learned potential PET-MAD, which also proposed the steps, and relaxed on r²SCAN+rVV10's forces at the k-point (¼, ¼, ¼). Values in r²SCAN, PBEsol and LDA are each relaxed again in that functional, on its own lattice, and HSE06's are single points on the r²SCAN+rVV10 structures. Energies, gaps and charges are taken on four k-points that include Γ, after a search for lower electronic states, which also tries spin in the main method, and in the others if the gap is narrow. A gap is between the last filled and the first empty level there, a defect's included. The smooth cutoff is centred at 570 eV, or 510 eV in HSE06. The cell's edges are free and its angles held, but for the monoclinic phase's own. The polar phase's long axis is a, its polar and spacer layers alternate along b, and its polar axis is c. Space groups are those of the pure oxides. Each phase was tested for a plateau by relaxing its atoms further, towards 0.001 eV/Å, and then its cell if they moved, and any fall of over 0.5 meV per formula unit was kept. The cations are in one fixed quasi-random arrangement. Coordinations are Hoppe's effective ones, with their weighted bond lengths. The search for the tetragonal phase leans against forms in which Hf and Zr lose their eighth bond, and of two searches for a sevenfold phase, one that keeps it whole is preferred to one that half collapses. Two cells' levels are lined up by the mean electrostatic potential at their O atoms. There is no vibrational, surface or interface energy.", "known_errors": ["The checks against measurements give mean differences, for r²SCAN+rVV10 unless another method is named. Our marks were set beforehand. A value's is in brackets, and changes between compositions or stresses have to be within 50% of their size, with 80% going the right way.", "The polar phase's lattice constants, against measured ones of HfO2 with Ce, Y or Zr and of ZrO2: 0.6% off on 16 values (mark 1%). This met our marks.", "The HSE06 gap, against a film of Hf0.5Zr0.5O2: 6% too high on 1 value (mark 10%). This met our marks.", "The tetragonal phase's energy over the monoclinic's at 0 K, against the heats of that change in hot HfO2 and ZrO2: 28% too high on 2 values (mark 30%); the change is 98% off. This missed our marks.", "Whether the dopants with which one lab found a high remanent polarisation (Y, La, Sr, Ba, Nd, Sm and Er) favour polar over monoclinic HfO2, at 6.25%, more than those with a low one (Al, Ga, In, Mg, Co and Ni): 42 of 42 pairs go the right way. This met our marks. The order within either group wasn't tested.", "Which way HfO2's phases move with more Y, Sr, Ba, Mg or Ce, against experiment: 5 of 6 go the right way. This met our marks. The wrong one is Mg's.", "Other dopants weren't checked, nor the effects of vacancies or strain.", "VASP's r²SCAN+rVV10 differs by 6% on 23 energies (of 36 meV per formula unit on average).", "In undoped crystals, on 33 energies (of 47 meV per formula unit on average), the differences from the RPA are 6% for r²SCAN+rVV10, 33% for r²SCAN, 13% for PBEsol, 35% for LDA and 50% for HSE06.", "A doped cell's stress-free phases are searched twice, the second time harder. So a lower form may remain.", "Another quasi-random arrangement of the dopants changed 84 energies between phases by 24% on average, and 28 meV per formula unit at most."], "energy_over_the_polar_phase_meV_per_formula_unit": {"monoclinic (P2₁/c)": {"r²SCAN+rVV10": -35.9, "r²SCAN": -52.8, "PBEsol": -52.9, "LDA": -41.6, "HSE06": -61.0, "methods_agree_on_the_sign": "yes"}, "antipolar orthorhombic (Pbca)": {"r²SCAN+rVV10": -18.0, "r²SCAN": -13.9, "PBEsol": -14.9, "LDA": -17.1, "HSE06": -11.2, "methods_agree_on_the_sign": "yes"}, "tetragonal (P4₂/nmc)": {"r²SCAN+rVV10": 51.5, "r²SCAN": 50.4, "PBEsol": 48.4, "LDA": 43.3, "HSE06": 45.0, "methods_agree_on_the_sign": "yes"}, "non-polar orthorhombic (Pbcn)": {"r²SCAN+rVV10": 63.1, "r²SCAN": 18.8, "PBEsol": 59.8, "LDA": 119.5, "HSE06": -6.7, "methods_agree_on_the_sign": "no"}}, "lowest_of_these": {"r²SCAN+rVV10": "monoclinic", "r²SCAN": "monoclinic", "PBEsol": "monoclinic", "LDA": "monoclinic", "HSE06": "monoclinic"}, "r²SCAN+rVV10_over_the_polar_phase_in_two_other_quasi_random_arrangements_searched_once_meV_per_formula_unit": [{"monoclinic": -40.0, "antipolar": -18.8, "tetragonal": 43.8, "Pbcn": 54.0}, {"monoclinic": -35.7, "antipolar": -18.3, "tetragonal": 62.1, "Pbcn": 54.4}], "changes": {"from": "HfO2, stress-free", "the monoclinic (P2₁/c) phase's energy over the polar phase's, in meV per formula unit": {"r²SCAN+rVV10": 8.3, "r²SCAN": 8.9, "PBEsol": 7.9, "LDA": 8.0, "HSE06": 8.3, "methods_agree_on_the_sign": "yes"}, "the antipolar orthorhombic (Pbca) phase's energy over the polar phase's, in meV per formula unit": {"r²SCAN+rVV10": 1.8, "r²SCAN": 2.1, "PBEsol": 1.8, "LDA": 1.5, "HSE06": 2.2, "methods_agree_on_the_sign": "too close to tell"}, "the tetragonal (P4₂/nmc) phase's energy over the polar phase's, in meV per formula unit": {"r²SCAN+rVV10": -29.8, "r²SCAN": -32.3, "PBEsol": -26.9, "LDA": -25.0, "HSE06": -32.2, "methods_agree_on_the_sign": "yes"}, "the non-polar orthorhombic (Pbcn) phase's energy over the polar phase's, in meV per formula unit": {"r²SCAN+rVV10": -2.8, "r²SCAN": -1.6, "PBEsol": -2.8, "LDA": -3.5, "HSE06": -2.6, "methods_agree_on_the_sign": "too close to tell"}, "the polar phase's gap, in eV": {"r²SCAN+rVV10": -1.43, "r²SCAN": -1.43, "PBEsol": -1.25, "LDA": -1.21, "HSE06": -1.48, "methods_agree_on_the_sign": "yes"}, "the polar phase's last filled and first empty levels, in eV": {"HSE06": [0.04, -1.44]}}, "phases": {"polar orthorhombic (Pca2₁)": {"search": "PET-MAD relaxed 51 starts, of which 51 kept this phase, and r²SCAN+rVV10 refined 2.", "r²SCAN+rVV10": {"a_b_c_A": [5.24, 5.03, 5.056], "volume_per_cation_site_A3": 33.32, "by_element": {"Y": {"coordination": 6.8, "bond_A": 2.256, "bader_charge_e": 2.25}, "Hf": {"coordination": 6.7, "bond_A": 2.131, "bader_charge_e": 2.73}, "Nb": {"coordination": 6.5, "bond_A": 2.045, "bader_charge_e": 2.88}, "O": {"coordination": 3.4, "bond_A": 2.128, "bader_charge_e": -1.35}}, "mean_anion_shifts_from_fluorite_A": {"tetragonal_along_a": 0.352, "polar_along_c": 0.285, "antipolar_along_c": 0.282}, "rms_shift_from_the_pure_phase_A": 0.07}, "r²SCAN": {"a_b_c_A": [5.257, 5.043, 5.072]}, "PBEsol": {"a_b_c_A": [5.236, 5.029, 5.053]}, "LDA": {"a_b_c_A": [5.189, 4.989, 5.009]}, "gap_eV": {"r²SCAN+rVV10": 3.55, "r²SCAN": 3.55, "PBEsol": 3.13, "LDA": 3.16, "HSE06": 4.66}}, "monoclinic (P2₁/c)": {"search": "PET-MAD relaxed 51 starts, of which 51 kept this phase, and r²SCAN+rVV10 refined 2.", "r²SCAN+rVV10": {"a_b_c_A": [5.266, 5.1, 5.196], "angles_deg": [90.0, 90.0, 99.2], "volume_per_cation_site_A3": 34.44, "by_element": {"Y": {"coordination": 6.7, "bond_A": 2.246, "bader_charge_e": 2.24}, "Hf": {"coordination": 6.7, "bond_A": 2.127, "bader_charge_e": 2.72}, "Nb": {"coordination": 6.5, "bond_A": 2.043, "bader_charge_e": 2.88}, "O": {"coordination": 3.4, "bond_A": 2.126, "bader_charge_e": -1.35}}}, "r²SCAN": {"a_b_c_A": [5.304, 5.124, 5.192], "angles_deg": [90.0, 90.0, 99.4]}, "PBEsol": {"a_b_c_A": [5.279, 5.108, 5.185], "angles_deg": [90.0, 90.0, 99.6]}, "LDA": {"a_b_c_A": [5.218, 5.057, 5.153], "angles_deg": [90.0, 90.0, 99.5]}, "gap_eV": {"r²SCAN+rVV10": 3.47, "r²SCAN": 3.44, "PBEsol": 3.03, "LDA": 3.08, "HSE06": 4.56}, "last_filled_and_first_empty_levels'_shifts_from_the_polar_phase_eV": {"HSE06": [0.02, -0.08]}}, "antipolar orthorhombic (Pbca)": {"search": "PET-MAD relaxed 51 starts, of which 51 kept this phase, and r²SCAN+rVV10 refined 2.", "r²SCAN+rVV10": {"a_b_c_A": [5.226, 5.003, 5.06], "volume_per_cation_site_A3": 33.08, "by_element": {"Y": {"coordination": 6.8, "bond_A": 2.259, "bader_charge_e": 2.25}, "Hf": {"coordination": 6.8, "bond_A": 2.134, "bader_charge_e": 2.73}, "Nb": {"coordination": 6.7, "bond_A": 2.053, "bader_charge_e": 2.89}, "O": {"coordination": 3.4, "bond_A": 2.13, "bader_charge_e": -1.35}}}, "r²SCAN": {"a_b_c_A": [5.236, 5.018, 5.075]}, "PBEsol": {"a_b_c_A": [5.223, 5.002, 5.057]}, "LDA": {"a_b_c_A": [5.182, 4.96, 5.012]}, "gap_eV": {"r²SCAN+rVV10": 3.6, "r²SCAN": 3.58, "PBEsol": 3.18, "LDA": 3.22, "HSE06": 4.71}, "last_filled_and_first_empty_levels'_shifts_from_the_polar_phase_eV": {"HSE06": [-0.12, -0.07]}}, "tetragonal (P4₂/nmc)": {"search": "PET-MAD relaxed 51 starts, of which 51 kept this phase, and r²SCAN+rVV10 refined 2.", "r²SCAN+rVV10": {"a_b_c_A": [5.185, 5.077, 5.065], "volume_per_cation_site_A3": 33.33, "by_element": {"Y": {"coordination": 7.6, "bond_A": 2.305, "bader_charge_e": 2.26}, "Hf": {"coordination": 6.6, "bond_A": 2.135, "bader_charge_e": 2.74}, "Nb": {"coordination": 4.5, "bond_A": 1.928, "bader_charge_e": 2.84}, "O": {"coordination": 3.2, "bond_A": 2.128, "bader_charge_e": -1.36}}, "rms_shift_from_the_pure_phase_A": 0.19, "share_of_Hf_and_Zr_with_eight_bonds_of_those_that_vacancies_allow": 0.75}, "r²SCAN": {"a_b_c_A": [5.21, 5.091, 5.08]}, "PBEsol": {"a_b_c_A": [5.174, 5.077, 5.065]}, "LDA": {"a_b_c_A": [5.097, 5.033, 5.011]}, "gap_eV": {"r²SCAN+rVV10": 3.74, "r²SCAN": 3.79, "PBEsol": 3.38, "LDA": 3.19, "HSE06": 4.86}, "last_filled_and_first_empty_levels'_shifts_from_the_polar_phase_eV": {"HSE06": [-0.08, 0.12]}}, "non-polar orthorhombic (Pbcn)": {"search": "PET-MAD relaxed 51 starts, of which 51 kept this phase, and r²SCAN+rVV10 refined 2.", "r²SCAN+rVV10": {"a_b_c_A": [5.715, 4.921, 5.207], "volume_per_cation_site_A3": 36.61, "by_element": {"Y": {"coordination": 5.8, "bond_A": 2.222, "bader_charge_e": 2.26}, "Hf": {"coordination": 5.8, "bond_A": 2.08, "bader_charge_e": 2.74}, "Nb": {"coordination": 5.5, "bond_A": 1.983, "bader_charge_e": 2.9}, "O": {"coordination": 2.9, "bond_A": 2.077, "bader_charge_e": -1.36}}}, "r²SCAN": {"a_b_c_A": [5.747, 4.922, 5.228]}, "PBEsol": {"a_b_c_A": [5.718, 4.922, 5.204]}, "LDA": {"a_b_c_A": [5.632, 4.905, 5.145]}, "gap_eV": {"r²SCAN+rVV10": 4.06, "r²SCAN": 4.03, "PBEsol": 3.65, "LDA": 3.68, "HSE06": 5.17}, "last_filled_and_first_empty_levels'_shifts_from_the_polar_phase_eV": {"HSE06": [-0.36, 0.15]}}}, "r²SCAN+rVV10_structure_of_the_polar_phase": {"cell_A": [[10.48, 0.0, 0.0], [0.0, 10.061, 0.0], [0.0, 0.0, 10.112]], "fractional_positions": {"Y": "0.0129 0.0070 0.0014; 0.5135 0.5042 0.5005", "Hf": "0.0170 0.0088 0.5003; 0.9840 0.2422 0.2516; 0.9852 0.2413 0.7497; 0.0151 0.5090 0.0001; 0.0161 0.5086 0.4998; 0.9829 0.7418 0.2531; 0.9817 0.7406 0.7494; 0.2339 0.0091 0.2488; 0.2334 0.0098 0.7501; 0.2641 0.2397 0.9967; 0.2671 0.2387 0.4975; 0.2333 0.5085 0.7521; 0.2685 0.7426 0.9982; 0.2646 0.7433 0.5017; 0.5169 0.0094 0.0007; 0.5152 0.0083 0.4971; 0.4860 0.2406 0.2508; 0.4837 0.2396 0.7510; 0.5163 0.5078 0.9996; 0.4853 0.7417 0.2500; 0.7349 0.0105 0.2500; 0.7364 0.0097 0.7522; 0.7667 0.2439 0.0021; 0.7679 0.2409 0.5014; 0.7338 0.5107 0.2500; 0.7334 0.5077 0.7500; 0.7671 0.7414 0.9989; 0.7650 0.7412 0.4994", "Nb": "0.2335 0.5093 0.2480; 0.4846 0.7418 0.7479", "O": "0.1362 0.1529 0.1301; 0.1187 0.1445 0.3758; 0.1327 0.1442 0.6238; 0.1254 0.1527 0.8702; 0.0687 0.4175 0.1878; 0.1879 0.4132 0.4231; 0.0684 0.4103 0.6795; 0.1851 0.4134 0.9330; 0.1404 0.6414 0.1285; 0.1159 0.6441 0.3751; 0.1346 0.6432 0.6251; 0.1160 0.6444 0.8764; 0.0720 0.9064 0.1932; 0.1865 0.9116 0.4348; 0.0681 0.9083 0.6803; 0.1921 0.9070 0.9253; 0.3828 0.1124 0.1243; 0.3683 0.0962 0.3741; 0.3829 0.1044 0.6243; 0.3690 0.1027 0.8753; 0.3124 0.3521 0.1840; 0.4309 0.3248 0.4258; 0.3192 0.3441 0.6753; 0.4318 0.3392 0.9318; 0.3821 0.6023 0.1272; 0.3551 0.6084 0.3690; 0.3834 0.6162 0.6339; 0.3690 0.6068 0.8752; 0.3222 0.8439 0.1736; 0.4356 0.8352 0.4324; 0.3217 0.8400 0.6845; 0.4407 0.8357 0.9239; 0.6328 0.1451 0.1246; 0.6172 0.1434 0.3739; 0.6332 0.1390 0.6252; 0.6150 0.1453 0.8762; 0.5652 0.4102 0.1809; 0.6914 0.4050 0.4241; 0.5713 0.4057 0.6929; 0.6852 0.4146 0.9354; 0.6315 0.6446 0.1222; 0.6229 0.6517 0.3709; 0.6320 0.6523 0.6316; 0.6125 0.6482 0.8722; 0.5669 0.9113 0.1818; 0.6842 0.9127 0.4341; 0.5616 0.9026 0.6860; 0.6853 0.9132 0.9332; 0.8769 0.1126 0.1316; 0.8685 0.1053 0.3771; 0.8853 0.1038 0.6262; 0.8610 0.1136 0.8713; 0.8215 0.3465 0.1788; 0.9391 0.3369 0.4339; 0.8184 0.3403 0.6799; 0.9377 0.3389 0.9328; 0.8853 0.6089 0.1245; 0.8682 0.6035 0.3753; 0.8819 0.6047 0.6238; 0.8655 0.5987 0.8750; 0.8184 0.8427 0.1781; 0.9332 0.8385 0.4321; 0.8152 0.8411 0.6798; 0.9293 0.8289 0.9235"}}, "run_times": ["one phase's search with PET-MAD, and its r²SCAN+rVV10 relaxations in our DFT code, 20 runs (96 atoms): 117 to 501 s each on 8 vCPUs (AMD EPYC).", "tighter r²SCAN+rVV10 relaxations of the phases in our DFT code, 15 runs (96 atoms): 58 to 1,171 s each on 8 vCPUs (AMD EPYC, Intel Xeon).", "r²SCAN+rVV10 single points in our DFT code, with a search for lower electronic states and Bader charges (96 atoms): 1,163 s on 16 vCPUs (AMD EPYC).", "the phases, bands and saddle relaxed again in r²SCAN, in our DFT code, with steps from PET-MAD (96 atoms): 2,370 s on 8 vCPUs (AMD EPYC).", "tighter r²SCAN relaxations of the phases in our DFT code (96 atoms): 373 s on 8 vCPUs (AMD EPYC).", "r²SCAN single points in our DFT code, with a search for lower electronic states (96 atoms): 681 s on 16 vCPUs (AMD EPYC).", "the phases, bands and saddle relaxed again in PBEsol, in our DFT code, with steps from PET-MAD (96 atoms): 1,815 s on 8 vCPUs (AMD EPYC).", "tighter PBEsol relaxations of the phases in our DFT code (96 atoms): 236 s on 8 vCPUs (AMD EPYC).", "PBEsol single points in our DFT code, with a search for lower electronic states (96 atoms): 144 s on 16 vCPUs (AMD EPYC).", "the phases, bands and saddle relaxed again in LDA, in our DFT code, with steps from PET-MAD (96 atoms): 2,201 s on 8 vCPUs (AMD EPYC).", "tighter LDA relaxations of the phases in our DFT code (96 atoms): 1,062 s on 8 vCPUs (Intel Xeon).", "LDA single points in our DFT code, with a search for lower electronic states (96 atoms): 164 s on 16 vCPUs (AMD EPYC).", "HSE06 single points in our DFT code, with a search for lower electronic states (96 atoms): 98 s on one H200.", "r²SCAN+rVV10 single points in our DFT code, with a search for lower electronic states, 3 runs (96 atoms): 107 to 231 s each on 16 vCPUs (AMD EPYC).", "HSE06 single points in our DFT code, with a search for lower electronic states (96 atoms): 87 s on one H100."]}